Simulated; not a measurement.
{"formula": "Ru2VGe", "space_group": "Fm-3m", "property": "relaxed structure and ground state", "method": {"name": "revPBE", "program": "dft", "in_general": "The crystal is relaxed with density functional theory in a plane-wave PAW code, using revPBE, a GGA functional, with spin. DFT starts from a learned potential's guess (PET-MAD or PET-OMat) where that lies near the starting structure, and from the starting structure too where the guess goes far. A few collinear magnetic orders are tried wherever a moment survives, and the relaxation keeps the starting symmetry unless such an order lowers it. All this is at 0 K, for perfectly ordered crystals, without zero-point energy, spin–orbit coupling, a Hubbard U or long-range dispersion forces."}, "caution": "Some of these results are doubtful; see the notes after them.", "structure": {"cell": {"a": 6.051}, "sites": [["Ru", "8c", 0.25, 0.25, 0.25], ["V", "4a", 0, 0, 0], ["Ge", "4b", 0.5, 0.5, 0.5]], "relaxed_in": "revPBE", "starting_structure": "a calculated one from the Materials Project", "before_relaxation": {"space_group": "Fm-3m", "cell": {"a": 5.99}, "sites": [["Ru", "8c", 0.25, 0.25, 0.25], ["V", "4a", 0, 0, 0], ["Ge", "4b", 0.5, 0.5, 0.5]]}}, "values": {"volume_Å3_per_atom": 13.84, "density_g_per_cm3": 9.77, "formation_energy_eV_per_atom": -0.341, "band_gap_eV": 0.0, "magnetic_order": "ferromagnetic", "net_spin_moment_μB_per_formula_unit": 1.0, "largest_atomic_spin_moment_μB": 0.99}, "notes_on_the_results": {"notes": ["Relaxed Ru₂VGe: space group Fm-3m, 4 atoms in the primitive cell, 13.84 Å³ per atom, 9.77 g/cm³", "Neighbours: Ru has 4 V at 2.62 Å, 4 Ge at 2.62 Å and 6 Ru at 3.03 Å. V has 8 Ru at 2.62 Å and 6 Ge at 3.03 Å. Ge has 8 Ru at 2.62 Å and 6 V at 3.03 Å.", "Formation energy: −0.341 eV per atom, from hcp Ru (space group P6_3/mmc), bcc V (space group Im-3m) and Ge (space group Fd-3m).", "Magnetism: undecided, since the lowest states are too close to rank with confidence. One has opposed spins and no net moment, and the results here are for another, which is ferromagnetic, with a net moment of 1.00 μB per formula unit (μ₀M = 0.211 T). The moments within atomic spheres, whose radii are about 0.4 of each atom's shortest bond and so grow with it, are Ru −0.06, V 0.99 μB.", "This is the lowest state found from six collinear starts. On the structure relaxed from parallel spins, rougher runs with fewer k-points give the states these energies in meV per V, by the share of V–V pairs that are opposed: parallel, 0; 2/3 at 4.28 Å and none at 6.05 Å, +3.0; 1/3 at 4.28 Å and 1/3 at 6.05 Å, +11.9; 2/3 at 4.28 Å and 1/3 at 6.05 Å, +22. With each relaxed and with the full k-points, the best other state lies 4.0 meV per V higher. The list leaves out further states, from +30 up.", "Band gap (revPBE): none, so it is a metal. The density of states at the Fermi level, averaged over about 0.1 eV, is 0.72 per eV per atom. Its spin polarisation is 99%, in favour of the majority spin. It is on the verge of being a half-metal, and isn't counted as one: the minority spin has a gap of 0.16 eV, with the Fermi level within 0.05 eV of its lower edge."]}, "run_times": {"this_calculation": ["The learned potential PET-OMat, first guess at the structure, which DFT may not use (4 atoms): 8 s on 4 vCPUs (Intel Xeon).", "revPBE single point, 7 runs: from 3 s (4 atoms, 6×6×6 k-mesh, spin-polarised) to 11 s (16 atoms, 128 k-points, spin-polarised, light settings) on 4 vCPUs (AMD EPYC), summing to 44 s.", "revPBE single point (8 atoms, 2,048 k-points, spin-polarised): 17 s on 16 vCPUs (Intel Xeon).", "revPBE relaxation, 2 runs (4 atoms, spin-polarised, 4 steps): 6 s (9×9×9 k-mesh) and 11 s (16×16×16 k-mesh) on 4 vCPUs (AMD EPYC).", "revPBE relaxation (8 atoms, 2,048 k-points, spin-polarised, 4 steps): 19 s on 16 vCPUs (AMD EPYC).", "revPBE single point with band energies, 3 runs (4 atoms, 16×16×16 k-mesh, spin-polarised): from 5 s (bands at 2 k-points) to 8 s (bands at 132 k-points) on 4 vCPUs (AMD EPYC), summing to 19 s.", "Together these used 15 vCPU-minutes."]}}